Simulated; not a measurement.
{"formula": "YFe2GaC", "space_group": "Cmcm", "property": "orbital make-up of the electronic states", "method": {"name": "r²SCAN, with Löwdin's projections of the states", "program": "our DFT code", "known_error": "In our tests on 61 crystals, our DFT code and VASP agreed within 0.05 eV on a centre and 1 point on a share nine times in ten, but another choice of orbitals often changes a share by 10 to 60% of itself, and typically moves a centre by 0.1 eV, or by 0.3 for an early metal's d and 0.7 for a metal's p."}, "notes": ["Our DFT code projects the states on free atoms' orbitals, made orthogonal by Löwdin's method, and our own script averages over energy, so counts and shares are approximate.", "A shell's centre is the mean energy of the middle 80% of its filled states, over all its element's atoms, and its marks are the means around their 10% and 90% points. Its count includes its share of the bonds, so a formally empty shell has one too.", "Energies are from the Fermi level, and states are counted down to −12 eV, or −17 for Y 4d, Ga 4s, Ga 4p and C 2p. A shell may have gaps between its marks, so its centre is a mean and needn't be a level. Weight in a distant band can pull a mark far out, and the centre too.", "Densities of states are of both spins, and are converged to about 5%, except beside narrow peaks and in dips. Those at the Fermi level are averaged over about 0.1 eV, so beside a steep edge they take in its tail.", "The rest of the states lies in shells that aren't named, such as most elements' outer s, or in no orbital, as between the atoms. Most metals' empty p shells aren't projected on, so their neighbours' counts and shares take in part of that weight.", "The d shell of Y is wide enough to take in part of the neighbours' states, so its weight in the filled states and at the Fermi level can be too high.", "The remaining notes are on the crystal's structure and ground state.", "r²SCAN puts the magnetic metals Cr, Fe and Co too low in energy beside many of their compounds, so one that has been made can seem unstable, most of all where that element is among its competing phases.", "r²SCAN can give a metal moments that are too large, or that the real one lacks, and can choose the wrong order."], "structure": {"cell": {"a": 3.642, "b": 10.804, "c": 7.271}, "sites": [["Y", "4c", 0, 0.4621, 0.25], ["Fe", "8f", 0, 0.1653, 0.054], ["Ga", "4c", 0, 0.7371, 0.25], ["C", "4a", 0, 0, 0]], "relaxed_in": "r²SCAN", "starting_structure": "a calculated one, made by putting other elements into a structure from the Materials Project or the Crystallography Open Database and relaxing it with the learned potential PET-OMat"}, "values": {"filled_shells": {"Y 4d": {"electrons_per_atom": 2.1, "centre_eV": null, "lower_mark_eV": null, "upper_mark_eV": -0.5}, "Fe 3d": {"electrons_per_atom": 6.7, "centre_eV": -2.51, "lower_mark_eV": -4.4, "upper_mark_eV": -0.7}, "Ga 4s": {"electrons_per_atom": 1.3, "centre_eV": -7.09, "lower_mark_eV": -8.4, "upper_mark_eV": -3.1}, "Ga 4p": {"electrons_per_atom": 2.5, "centre_eV": -2.84, "lower_mark_eV": -5.3, "upper_mark_eV": -0.9}, "C 2p": {"electrons_per_atom": 3.3, "centre_eV": -3.22, "lower_mark_eV": -4.7, "upper_mark_eV": -1.0}}, "states_at_the_fermi_level_per_eV_per_atom": 0.42, "mean_states_per_eV_per_atom_in_ranges_from_the_fermi_level": {"−1.5 to 0 eV": 0.76, "−0.3 to 0 eV": 0.51, "0 to 0.3 eV": 0.35, "0 to 1.5 eV": 0.53}, "shares_at_the_fermi_level_percent": {"Fe 3d": 56, "Y 4d": 15, "Ga 4p": 13, "C 2p": 9, "Ga 4s": 1, "the rest": 6}, "states_at_the_fermi_level_per_eV_per_atom_of_its_element": {"Y 4d": 0.31, "Fe 3d": 0.6, "Ga 4s": 0.018, "Ga 4p": 0.28, "C 2p": 0.19}}, "ground_state": {"method": "r²SCAN", "program": "our DFT code", "energy_above_hull_meV_per_atom": 54, "magnetic_order": "antiferromagnetic"}, "notes_on_the_results": {"notes": ["Part of Y 4d lies far down, among the s bands, which pull its lower mark down to −9.0 eV, and can pull its centre too, which comes out at −2.94 eV, so neither is given as a value.", "Within 1.5 eV of the Fermi level the density of states, per eV and atom and averaged over about 0.1 eV, is highest (1.03) at +1.40 eV. Within 1.5 eV of the Fermi level it is lowest (0.29) at +0.55 eV."]}, "run_times": {"this_property": ["Our DFT code, r²SCAN single point with density of states (20 atoms, 200 k-points, 972-point k-mesh for the density of states, spin-polarised): 1.9 min on 16 vCPUs (AMD EPYC)."]}}